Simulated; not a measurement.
{"formula": "Co2PdSn4", "space_group": "R-3m", "property": "magnetic ground state among collinear orders", "method": {"name": "r²SCAN", "program": "dft", "known_error": "On metals of V to Ni other than oxides and halides in our tests, it told rightly whether a magnet has a net moment or is an antiferromagnet in 82 of 96, made strong magnets' net moments 14% too large on average, and gave moments to 13 of 22 that have no magnetic order. Its competing phases and elements may have used any of our builds. Put on one zero, their energies agreed within 0.13 meV per atom in nine of ten, but about one magnetic run in fifty ended in another state."}, "notes": ["The moments are spins alone, and a site's is that within a sphere whose radius is about 0.4 of its atom's shortest bond.", "The values with spin–orbit coupling rest on a further run, with no atom moved and the spins started along c. All the others leave it out.", "r²SCAN puts the magnetic metals Cr, Fe and Co too low in energy beside many of their compounds, so one that has been made can seem unstable, most of all where that element is among its competing phases. r²SCAN puts grey tin, the reference for Sn, about 0.1 eV per atom too far below white tin, the metal (against the real difference in Mehl et al., arXiv:2010.07168). So a metal's formation energy can be about 0.1 eV too high for each Sn atom, as our fit to measured intermetallics also finds, with a wide scatter. That changes its energy above the hull only where elemental Sn is a competing phase.", "Plain r²SCAN's moments in the antiferromagnetic metals that we tested were about right where the measured ones are large, but 1 to 2 μB too high where those are about 2 μB or less. Plain r²SCAN also gives moments, small or large, to many metals that have no magnetic order."], "caution": "Some of these results are doubtful; see the notes after them.", "structure": {"cell": {"a": 4.08, "c": 27.378}, "sites": [["Co", "6c", 0, 0, 0.098], ["Pd", "3a", 0, 0, 0], ["Sn", "6c", 0, 0, 0.199], ["Sn", "6c", 0, 0, 0.3859]], "relaxed_in": "r²SCAN", "starting_structure": "a calculated one from the Alexandria database"}, "values": {"magnetic_order": "antiferromagnetic", "kind_of_order_is_decided_in_this_method": false, "net_moment_μB_per_formula_unit": 0.0, "site_moments_μB": {"Co": [0.31, -0.31]}, "with_spin_orbit": {"sizes_of_spin_moments_μB": {"Co": 0.32}}, "without_it_on_the_same_k_points": {"sizes_of_spin_moments_μB": {"Co": 0.3}}, "list_of_orders": [{"order": "the ground state's order (spins opposed in 2/3 of the Co–Co pairs at 4.08 Å, 2/3 at 4.44 Å and none at 5.37 Å)", "energy_meV_per_magnetic_atom": -0.8}, {"order": "spins opposed in 2/3 of the Co–Co pairs at 4.08 Å, 1/3 at 4.44 Å and all at 5.37 Å", "energy_meV_per_magnetic_atom": -0.5}, {"order": "no moments", "energy_meV_per_magnetic_atom": 0}]}, "ground_state": {"method": "r²SCAN", "program": "dft", "energy_above_hull_meV_per_atom": 97}, "notes_on_the_results": {"notes": ["By their coarse meshes of k-points, the list's energies can be several meV off.", "The magnetic order is undecided, since the lowest states are too close to rank with confidence. The values are for one of them. Spins are opposed in 2/3 of the Co–Co pairs at 4.08 Å and in 2/3 at 4.44 Å. The spins form alternating (110) layers, 2.0 Å apart. Only some starts reach its moments, and DFT often gives such a metal moments that the real one lacks, so this one's may not be real.", "This is the lowest state found from ten collinear starts. The list's distances and energies, per Co, are from rougher runs with fewer k-points, on the structure relaxed from parallel spins. With the full k-points, and relaxed only where that promised a gain, this state lies 0.4 meV per Co below the state without moments. Relaxing this order promised next to no gain, so its structure is the one to which the parallel start relaxed."]}}